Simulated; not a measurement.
{"formula": "NdPd3S4", "space_group": "Pm-3n", "property": "band gap", "method": {"name": "HSE06, without phonons or spin–orbit coupling", "program": "our DFT code", "known_error": "In our tests HSE06 closed several narrow gaps, of up to 0.3 eV, and an optical one of 0.75 eV. A zero can also be false where the real crystal has a lower symmetry."}, "notes": ["The calculation keeps the crystal's symmetry, so it could miss a gap that needs orbitals or charges to order, or atoms to pair.", "The remaining notes are on the crystal's structure and ground state.", "Nd is calculated as trivalent, with its 4f electrons held in the core, so their moment and levels are left out. Its PAW file is pslibrary's, regenerated with an added f projector that was set by agreement with VASP."], "structure": {"cell": {"a": 6.735}, "sites": [["Nd", "2a", 0, 0, 0], ["Pd", "6c", 0.25, 0, 0.5], ["S", "8e", 0.25, 0.25, 0.25]], "relaxed_in": "r²SCAN", "starting_structure": "a calculated one from the Materials Project"}, "values": {"band_gap_eV": 0.0}, "ground_state": {"method": "r²SCAN", "program": "our DFT code", "energy_above_hull_meV_per_atom": 0, "band_gap_eV": 0.0, "magnetic_order_without_4f_moments": "none"}, "run_times": {"this_property": ["Our DFT code, HSE06 single point with band energies (16 atoms, 54 k-points, bands at 7 k-points): 2.6 min on 16 vCPUs (AMD EPYC).", "Our DFT code, HSE06 single point (16 atoms, 54 k-points): 38 s on 16 vCPUs (AMD EPYC).", "Together these used 52 vCPU-minutes."]}}